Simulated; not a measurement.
{"formula": "Sc6PtSe2", "space_group": "P-62m", "property": "relaxed structure and formation energy", "method": {"name": "r²SCAN", "program": "dft", "known_error": "On compounds other than oxides and halides in our tests, it missed measured formation enthalpies by 0.06 eV per atom and volumes by 1.6% on average. Its competing phases and elements may have used any of our builds. Put on one zero, their energies agreed within 0.13 meV per atom in nine of ten, but about one magnetic run in fifty ended in another state."}, "notes": ["A learned potential took the relaxation's first steps, and DFT finished it. No distortion of lower symmetry was looked for, except any that an order of spins or orbitals brings, so the crystal may be unstable against one.", "The values with spin–orbit coupling rest on a further run, with no atom moved and the spins started along c. All the others leave it out.", "The hull is built from a list of measured and predicted phases of these elements, in the same method. Most of those were relaxed by a learned potential and then loosely by DFT, which in a few left the potential's cell as it was.", "In our tests the cohesive energies of 22 transition metals missed by 0.4 eV per atom on average, and a compound carries its elements' errors in proportion.", "The states at the Fermi level are averaged over about 0.1 eV.", "A label such as Sc1 counts that element's sites, in the structure's order.", "The formation energy is relative to hcp Sc (ferromagnetic in r²SCAN, unlike the real metal; the moments lower that metal by about 40 meV per Sc atom), fcc Pt and trigonal Se.", "Our list of phases has no other structure of this formula, so none was compared."], "caution": "Some of these results are doubtful; see the notes after them.", "values": {"formation_energy_eV_per_atom": -1.067, "energy_above_hull_meV_per_atom": 101, "cohesive_energy_eV_per_atom": 4.94, "band_gap_eV": 0.0, "states_at_fermi_level_per_eV_per_atom": 1.01, "unenhanced_sommerfeld_coefficient_mJ_per_K2_per_mol_of_atoms": 2.39, "density_g_per_cm3": 5.69, "volume_Å3_per_atom": 20.21, "magnetic_order": "ferromagnetic", "kind_of_order_is_decided_in_this_method": false, "net_moment_μB_per_formula_unit": 0.99, "formation_energy_with_spin_orbit_eV_per_atom": -1.068, "band_gap_with_spin_orbit_eV": 0.0, "states_at_fermi_level_with_spin_orbit_per_eV_per_atom": 0.93, "dimensions_of_bonding": 3, "is_polar": false, "nearest_neighbours_Å": {"Sc–Pt": 2.67, "Sc–Se": 2.84}, "neighbours": {"Sc1": "4 Se at 2.95 Å, 1 Pt at 3.01 Å and 6 Sc (2 at 3.19 and 4 at 3.23 Å)", "Sc2": "2 Pt at 2.67 Å, 2 Se at 2.84 Å and 8 Sc (2 at 3.19, 4 at 3.23 and 2 at 3.33 Å)", "Pt": "9 Sc (6 at 2.67 and 3 at 3.01 Å) [tricapped trigonal prism]", "Se": "9 Sc (3 at 2.84 and 6 at 2.95 Å)"}, "shortest_distances_of_other_pairs_Å": {"Pt–Pt": 3.71}, "lowest_mixture_of_other_formulas": [{"formula": "Sc7Pt2Se2", "space_group": "Imm2", "share_of_atoms": 0.611, "formation_energy_eV_per_atom": -1.244, "structure_is_by_analogy": true}, {"formula": "ScSe", "space_group": "P6_3/mmc", "share_of_atoms": 0.222, "formation_energy_eV_per_atom": -1.836, "structure_is_by_analogy": true}, {"formula": "Sc", "share_of_atoms": 0.167}], "energy_above_that_mixture_meV_per_atom": 101}, "structure": {"cell": {"a": 7.52, "c": 3.714}, "sites": [["Sc", "3f", 0.3998, 0, 0], ["Sc", "3g", 0.7445, 0, 0.5], ["Pt", "1a", 0, 0, 0], ["Se", "2d", "1/3", "2/3", 0.5]], "relaxed_in": "r²SCAN", "before_relaxation": {"source": "a calculated one from the Alexandria database", "space_group": "P-62m", "cell": {"a": 7.562, "c": 3.696}, "sites": [["Sc", "3f", 0.4011, 0, 0], ["Sc", "3g", 0.7429, 0, 0.5], ["Pt", "1a", 0, 0, 0], ["Se", "2d", "1/3", "2/3", 0.5]]}}, "notes_on_the_results": {"notes": ["Through its 4 Se, Sc1 shares edges with 8 Sc, and corners with 16 Sc (Sc–Se–Sc 68 to 141°). Through its 2 Se, Sc2 shares edges with 2 Sc, and corners with 12 Sc (Sc–Se–Sc 68 to 141°). That count leaves out Pt.", "The ScSe in the mixture lies 33 meV per atom below a measured form, which is in space group Fm-3m (COD 1537916).", "The magnetic order is undecided, since the lowest states are too close to rank with confidence. DFT often gives a metal weak moments that the real one lacks, so this one's may not be real."]}, "run_times": {"relaxation_and_ground_state": ["The learned potential PET-MAD, first guess at the structure, which DFT may not use (9 atoms): 16 s on 4 vCPUs (AMD EPYC).", "r²SCAN single point, 11 runs (9 atoms): from 13 s (54 k-points, spin-polarised) to 63 s (637 k-points, spin-polarised) on 4 vCPUs (AMD EPYC), summing to 5.8 min.", "r²SCAN relaxation (9 atoms, 250 k-points, spin-polarised, 5 steps): 19 s on 16 vCPUs (AMD EPYC).", "r²SCAN single point with band energies (9 atoms, 637 k-points, bands at 132 k-points, spin-polarised): 21 s on 16 vCPUs (AMD EPYC).", "r²SCAN single point with density of states (9 atoms, 128 k-points, 1,024-point k-mesh for the density of states, spin-polarised): 26 s on 16 vCPUs (AMD EPYC).", "r²SCAN+SOC single point with density of states (9 atoms, 128 k-points, 1,024-point k-mesh for the density of states): 41 s on 16 vCPUs (AMD EPYC).", "Together these used 53 vCPU-minutes."]}}